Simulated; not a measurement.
{"formula": "Ca2Pd3InGe4", "space_group": "P-4m2", "property": "electric field gradients and quadrupole couplings", "method": {"name": "r²SCAN", "program": "our DFT code", "known_error": "In our tests on 74 crystals, 83 quadrupole couplings of various elements lay typically 10% from the measured ones, and within 25% four times in five, though small ones can be far off."}, "notes": ["The gradients are for atoms at rest. Vzz is the tensor's principal value of largest size. A coupling is the size of eQVzz/h, for the isotope's tabulated quadrupole moment Q (Stone, IAEA, INDC(NDS)-0833, 2021). A site's number counts its element's sites in the structure's order.", "Spin–orbit coupling is left out, which can move the gradients at and beside In. In our tests it moved some heavy elements' by next to nothing, and Bi's in Bi₂Se₃ by over half."], "caution": "Some of these results are doubtful; see the notes after them.", "values": {"sites": {"Ca": {"Vzz_1e21_V_per_m2": 1.53, "asymmetry": 0.19, "isotope": "43Ca", "quadrupole_coupling_size_MHz": 1.51, "highest_NQR_line_MHz": 0.321}, "Pd1": {"Vzz_1e21_V_per_m2": -1.46, "asymmetry": 0.0, "isotope": "105Pd", "quadrupole_coupling_size_MHz": 23.3, "highest_NQR_line_MHz": 6.98}, "Pd2": {"Vzz_1e21_V_per_m2": -3.23, "asymmetry": 0.09, "isotope": "105Pd", "quadrupole_coupling_size_MHz": 51.6, "highest_NQR_line_MHz": 15.4}, "In": {"Vzz_1e21_V_per_m2": -3.64, "asymmetry": 0.0, "Vzz_axis": "along c", "isotope": "115In", "quadrupole_coupling_size_MHz": 67.9, "highest_NQR_line_MHz": 11.3}, "Ge1": {"Vzz_1e21_V_per_m2": -7.68, "asymmetry": 0.0, "isotope": "73Ge", "quadrupole_coupling_size_MHz": 36.4, "highest_NQR_line_MHz": 6.07}, "Ge2": {"Vzz_1e21_V_per_m2": -6.95, "asymmetry": 0.0, "isotope": "73Ge", "quadrupole_coupling_size_MHz": 33.0, "highest_NQR_line_MHz": 5.49}, "Ge3": {"Vzz_1e21_V_per_m2": -1.21, "asymmetry": 0.52, "isotope": "73Ge", "quadrupole_coupling_size_MHz": 5.75, "highest_NQR_line_MHz": 0.936}}}, "structure": {"cell": {"a": 4.235, "c": 10.972}, "sites": [["Ca", "2g", 0, 0.5, 0.2582], ["Pd", "1a", 0, 0, 0], ["Pd", "2g", 0, 0.5, 0.6256], ["In", "1b", 0.5, 0.5, 0], ["Ge", "1c", 0.5, 0.5, 0.5], ["Ge", "1d", 0, 0, 0.5], ["Ge", "2g", 0, 0.5, 0.8483]], "relaxed_in": "r²SCAN", "starting_structure": "a calculated one from the Alexandria database"}, "ground_state": {"method": "r²SCAN", "program": "our DFT code", "energy_above_hull_meV_per_atom": 56, "magnetic_order": "none"}, "notes_on_the_results": {"notes": ["By Löwdin's projections, In's p orbital along the axis of Vzz holds 0.74 electrons, and the two across it 0.70 each on average. These counts move charge from anions to cations, so they compare only between sites with like neighbours, and to about 0.03 electron. In our tests an imbalance of under 0.2 electron followed the gradient poorly.", "The gradient at Pd1 and Pd2 is what is left of large parts that cancel. In our repeats of gradients over 0.3 × 10²¹ V/m² that passed our other checks, our DFT code's and VASP's sizes differed by over a quarter at 3 of 36 sites of Pd and 12 of 55 of Pt.", "At Ca, Pd1, Pd2, Ge1, Ge2 and Ge3, a coarser mesh of k-points may change the gradient by up to a quarter, or by 0.04 × 10²¹ V/m² where it is small."]}, "run_times": {"this_property": ["Our DFT code, r²SCAN single point with electric field gradients, 2 runs (10 atoms): 16 s (968 k-points) and 29 s (1,960 k-points) on 16 vCPUs (AMD EPYC).", "Our DFT code, r²SCAN single point (10 atoms, 432 k-points): 50 s on 4 vCPUs (AMD EPYC).", "Together these used 15 vCPU-minutes."]}}